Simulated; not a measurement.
{"formula": "Ga2Te5", "space_group": "I4/m", "property": "shifts of the vibrations at Γ with pressure", "method": {"name": "harmonic modes at Γ, from force constants by displacements in r²SCAN+rVV10, in cells with 2% less and more volume, with the shape and atoms relaxed", "program": "The DFT code, with our own scripts for the modes and their slopes", "known_error": "In our tests on 14 insulators without moments, half of 62 measured slopes, all under 10 cm⁻¹ per GPa, were met within 0.4, and nine in ten within 1.1."}, "notes": ["A Grüneisen parameter is −d ln ν/d ln V, and a slope is that times the frequency over the bulk modulus, both at zero pressure and 0 K.", "In our tests, two codes' Grüneisen parameters differed by up to 0.15 for lines above 170 cm⁻¹, and mostly by up to 0.4 for those from 90 to 150, and none under 90 was compared. For a line near 90 cm⁻¹ that pressure softens fast, they were −5.9 and −4.4.", "Polar modes are taken at their transverse frequencies.", "The values leave out spin–orbit coupling.", "The remaining notes are on the crystal's structure and ground state.", "Without spin–orbit coupling, a narrow gap in r²SCAN+rVV10 of a compound of Sb, Te, Hg or Tl can be too wide as well as too narrow."], "caution": "The crystal's structure or ground state is in some doubt; see the notes after the results.", "values": {"highest_mode_slope_cm-1_per_GPa": 3.8, "highest_mode_gruneisen_parameter": 0.37, "least_gruneisen_parameter_of_modes_from_50_cm-1": 0.2, "modes": [{"frequency_cm-1": 67, "symmetry": "Eg", "allowed_in": "Raman", "gruneisen_parameter": 0.3, "slope_cm-1_per_GPa": 1.0, "kinetic_energy_and_motion": "Te 64%, Ga 36%"}, {"frequency_cm-1": 93, "symmetry": "Bg", "allowed_in": "Raman", "gruneisen_parameter": 0.3, "slope_cm-1_per_GPa": 1.2, "kinetic_energy_and_motion": "Te 92%"}, {"frequency_cm-1": 96, "symmetry": "Ag", "allowed_in": "Raman", "gruneisen_parameter": 1.0, "slope_cm-1_per_GPa": 4.2, "kinetic_energy_and_motion": "Te 100%"}, {"frequency_cm-1": 100, "symmetry": "Eu", "allowed_in": "infrared", "gruneisen_parameter": 1.4, "slope_cm-1_per_GPa": 6.1, "kinetic_energy_and_motion": "Te 97%"}, {"frequency_cm-1": 116, "symmetry": "Bg", "allowed_in": "Raman", "gruneisen_parameter": 0.2, "slope_cm-1_per_GPa": 1.0, "kinetic_energy_and_motion": "Te 82%, Ga 18%"}, {"frequency_cm-1": 140, "symmetry": "Ag", "allowed_in": "Raman", "gruneisen_parameter": 0.2, "slope_cm-1_per_GPa": 1.5, "kinetic_energy_and_motion": "Te 100%"}, {"frequency_cm-1": 175, "symmetry": "Eg", "allowed_in": "Raman", "gruneisen_parameter": 0.58, "slope_cm-1_per_GPa": 4.5, "kinetic_energy_and_motion": "Ga 64%, Te 36%; stretches Ga–Te"}, {"frequency_cm-1": 195, "symmetry": "Au", "allowed_in": "infrared", "gruneisen_parameter": 0.33, "slope_cm-1_per_GPa": 2.8, "kinetic_energy_and_motion": "Ga 75%, Te 25%; stretches Ga–Te"}, {"frequency_cm-1": 198, "symmetry": "Eu", "allowed_in": "infrared", "gruneisen_parameter": 0.47, "slope_cm-1_per_GPa": 4.0, "kinetic_energy_and_motion": "Ga 65%, Te 35%; stretches Ga–Te"}, {"frequency_cm-1": 235, "symmetry": "Bg", "allowed_in": "Raman", "gruneisen_parameter": 0.37, "slope_cm-1_per_GPa": 3.8, "kinetic_energy_and_motion": "Ga 74%, Te 26%; stretches Ga–Te"}], "other_modes_as_cm-1_and_gruneisen_parameter": [[72, 0.6], [90, 0.4], [117, 0.3]], "bulk_modulus_GPa": 23, "percent_change_of_axes_for_1_percent_of_volume": {"a": 0.4, "c": 0.2}}, "structure": {"cell": {"a": 8.011, "c": 6.86}, "sites": [["Ga", "4d", 0, 0.5, 0.25], ["Te", "2a", 0, 0, 0], ["Te", "8h", 0.1851, 0.33, 0]], "relaxed_in": "r²SCAN+rVV10", "starting_structure": "a calculated one from the Materials Project"}, "ground_state": {"method": "r²SCAN+rVV10", "program": "dft", "energy_above_hull_meV_per_atom": 0, "magnetic_order": "none"}, "notes_on_the_results": {"notes": ["A separate calculation of its harmonic spectrum, by frozen waves, found no imaginary mode at its own wavevectors.", "The remaining notes are on the crystal's structure and ground state.", "Only estimates put some other structures of this formula higher, so one may still be lower. They rest on stored DFT results in the DFT code's r²SCAN, shifted by a fit to the scale of the DFT code's r²SCAN+rVV10. Only the shift depends on structures that a learned potential relaxed."]}, "run_times": {"this_property": ["r²SCAN+rVV10 relaxation in a fixed cell, 7 runs (7 atoms, 192 k-points): from 6 s (1 step) to 35 s (3 steps) on 16 vCPUs, summing to 1.9 min.", "r²SCAN+rVV10 finite-difference Γ-point phonons with their ground state, 3 runs (7 atoms, 96 k-points): 73 to 88 s each on 16 vCPUs (AMD EPYC), summing to 4.0 min.", "Together these used 95 vCPU-minutes."]}}